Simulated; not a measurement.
{"series": "Monolayers with H as an adatom", "what_changes": "the host", "about": "These values are gathered from the members' own records, and the series may have further members that aren't given here. A pair of members is compared in the methods that have both. The methods disagree on it if two put it in opposite orders, each by more than any stated margin, and it's otherwise too close to tell if one is within that margin. Signs are counted likewise. A percentage is null where the mean size is within the margin. Agreement between methods doesn't show that they're right.", "quantities": [{"quantity": "the neutral defect's formation energy, with every element from its own phase, in eV", "methods_and_checks": ["Plane-wave DFT, of single defects or pairs in free-standing monolayers, in cells of 72 to 252 sites at Γ, with no spin–orbit coupling. Each charge's lowest shape and spin was searched for, and charged cells are corrected to a lone defect. HSE06, r²SCAN+rVV10 and rev-vdW-DF2 are relaxed on their own lattices. The screened hybrid, whose exact exchange follows the sheet's screening, is a single point on HSE06's structure. X_Y is X on a site of Y, v a vacancy, ad an adatom and i an interstitial. The levels missed their lab check, by about 15% of the gap against 12 that were measured on substrates, and ordered those no better than chance. HSE06's type of doping was right in 24 of 26 cases. No formation energy was checked against a measurement."], "members": [{"member": "H_ad in MoS₂", "HSE06": 1.6, "r²SCAN+rVV10": 1.57, "rev-vdW-DF2": 1.63}, {"member": "H_ad in WS₂", "HSE06": 1.93, "r²SCAN+rVV10": 1.87, "rev-vdW-DF2": 1.88}, {"member": "H_ad in WSe₂", "note": "At the charge 0 the same atoms were 0.6 eV lower as another defect, in HSE06, which isn't counted.", "HSE06": 2.03, "r²SCAN+rVV10": 1.97, "rev-vdW-DF2": 1.95}, {"member": "H_ad in MoSe₂", "note": "At the charge 0 the same atoms were 0.5 eV lower as another defect, in HSE06, which isn't counted.", "HSE06": 1.75, "r²SCAN+rVV10": 1.73, "rev-vdW-DF2": 1.76}, {"member": "H_ad in MoTe₂", "note": "At the charge 0, r²SCAN+rVV10 has another shape or spin than HSE06, and rev-vdW-DF2 starts from that. At the charge 0 the same atoms were 1.0 eV lower as another defect, in HSE06, which isn't counted.", "HSE06": 1.62, "r²SCAN+rVV10": 1.59, "rev-vdW-DF2": 1.59}, {"member": "H_ad in h-BN", "note": "At the charge 0, r²SCAN+rVV10 has another shape or spin than HSE06, and rev-vdW-DF2 starts from that.", "HSE06": 2.26, "r²SCAN+rVV10": 2.26, "rev-vdW-DF2": 2.36}, {"member": "H_ad in InSe", "note": "At the charge 0 the same atoms were 0.1 eV lower as another defect, in HSE06, which isn't counted.", "HSE06": 1.71, "r²SCAN+rVV10": 1.7, "rev-vdW-DF2": 1.54}, {"member": "H_ad in phosphorene", "HSE06": 1.06, "r²SCAN+rVV10": 0.96, "rev-vdW-DF2": 0.9}, {"member": "H_ad in ZrS₂", "note": "A carrier spreads over the cell, so this value depends on the cell's size. In r²SCAN+rVV10 it moves by +0.09 eV from Γ to the zone's boundary.", "HSE06": 0.88, "r²SCAN+rVV10": 0.75, "rev-vdW-DF2": 0.63}, {"member": "H_ad in HfSe₂", "note": "A carrier spreads over the cell, so this value depends on the cell's size. In r²SCAN+rVV10 it moves by +0.11 eV from Γ to the zone's boundary.", "HSE06": 1.27, "r²SCAN+rVV10": 1.18, "rev-vdW-DF2": 1.01}, {"member": "H_ad in ZrSe₂", "note": "A carrier spreads over the cell, so this value depends on the cell's size. In r²SCAN+rVV10 it moves by +0.11 eV from Γ to the zone's boundary.", "HSE06": 1.02, "r²SCAN+rVV10": 0.92, "rev-vdW-DF2": 0.79}, {"member": "H_ad in PtSe₂", "note": "At the charge 0, r²SCAN+rVV10 has another shape or spin than HSE06, and rev-vdW-DF2 starts from that.", "HSE06": 0.93, "r²SCAN+rVV10": 0.93, "rev-vdW-DF2": 0.93}, {"member": "H_ad in PtS₂", "HSE06": 0.77, "r²SCAN+rVV10": 0.78, "rev-vdW-DF2": 0.83}, {"member": "H_ad in SnS₂", "HSE06": 0.93, "r²SCAN+rVV10": 0.88, "rev-vdW-DF2": 0.63}, {"member": "H_ad in SnSe₂", "note": "A carrier spreads over the cell, so this value depends on the cell's size. In r²SCAN+rVV10 it moves by +0.16 eV from Γ to the zone's boundary.", "HSE06": 0.77, "r²SCAN+rVV10": 0.7, "rev-vdW-DF2": 0.44}, {"member": "H_ad in PdSe₂", "HSE06": 1.09, "r²SCAN+rVV10": 0.98, "rev-vdW-DF2": 1.0}, {"member": "H_ad in GaSe", "note": "At the charge 0 the same atoms were 0.3 eV lower as another defect, in HSE06, which isn't counted.", "HSE06": 1.98, "r²SCAN+rVV10": 1.96, "rev-vdW-DF2": 1.82}, {"member": "H_ad in GaS", "note": "At the charge 0 the same atoms were 0.2 eV lower as another defect, in HSE06, which isn't counted.", "HSE06": 1.92, "r²SCAN+rVV10": 1.91, "rev-vdW-DF2": 1.78}, {"member": "H_ad in GaTe", "note": "At the charge 0 the same atoms were 0.2 eV lower as another defect, in HSE06, which isn't counted.", "HSE06": 1.85, "r²SCAN+rVV10": 1.78, "rev-vdW-DF2": 1.67}, {"member": "H_ad in MoSi₂N₄", "note": "A carrier spreads over the cell, so this value depends on the cell's size. In r²SCAN+rVV10 it moves by +0.01 eV from Γ to the zone's boundary. At the charge 0, r²SCAN+rVV10 has another shape or spin than HSE06, and rev-vdW-DF2 starts from that.", "HSE06": 1.83, "r²SCAN+rVV10": 1.71, "rev-vdW-DF2": 1.61}, {"member": "H_ad in WSi₂N₄", "HSE06": 1.82, "r²SCAN+rVV10": 1.57, "rev-vdW-DF2": 1.49}, {"member": "H_ad in SnO", "note": "In HSE06 the neutral adatom has moved one of the sheet's atoms 1.8 Å off its site, so this isn't a plain adatom's value.", "HSE06": 1.22, "r²SCAN+rVV10": 1.28, "rev-vdW-DF2": 1.2}, {"member": "H_ad in SnS", "HSE06": 1.41, "r²SCAN+rVV10": 1.29, "rev-vdW-DF2": 1.28}, {"member": "H_ad in SnSe", "HSE06": 1.29, "r²SCAN+rVV10": 1.17, "rev-vdW-DF2": 1.16}, {"member": "H_ad in GeS", "note": "At the charge 0, r²SCAN+rVV10 has another shape or spin than HSE06, and rev-vdW-DF2 starts from that.", "HSE06": 1.23, "r²SCAN+rVV10": 1.14, "rev-vdW-DF2": 1.17}, {"member": "H_ad in GeSe", "note": "In rev-vdW-DF2 a carrier spreads over the cell, unlike in HSE06. At the charge 0, r²SCAN+rVV10 has another shape or spin than HSE06, and rev-vdW-DF2 starts from that.", "HSE06": 1.09, "r²SCAN+rVV10": 1.0, "rev-vdW-DF2": 0.99}, {"member": "H_ad in MoSSe on the S face", "HSE06": 1.51, "r²SCAN+rVV10": 1.51, "rev-vdW-DF2": 1.57}, {"member": "H_ad in MoSSe on the Se face", "note": "At the charge 0 the same atoms were 0.3 eV lower as another defect, in HSE06, which isn't counted.", "HSE06": 1.8, "r²SCAN+rVV10": 1.77, "rev-vdW-DF2": 1.8}, {"member": "H_ad in WSSe on the S face", "note": "At the charge 0 the same atoms were 0.1 eV lower as another defect, in HSE06, which isn't counted.", "HSE06": 1.88, "r²SCAN+rVV10": 1.83, "rev-vdW-DF2": 1.83}, {"member": "H_ad in WSSe on the Se face", "note": "At the charge 0 the same atoms were 0.3 eV lower as another defect, in HSE06, which isn't counted.", "HSE06": 2.06, "r²SCAN+rVV10": 2.0, "rev-vdW-DF2": 1.98}, {"member": "H_ad in WTe₂", "note": "At the charge 0 the same atoms were 1.1 eV lower as another defect, in HSE06, which isn't counted.", "HSE06": 1.85, "r²SCAN+rVV10": 1.71, "rev-vdW-DF2": 1.68}, {"member": "H_ad in PdS₂", "HSE06": 1.05, "r²SCAN+rVV10": 0.93, "rev-vdW-DF2": 0.95}, {"member": "H_ad in arsenene", "HSE06": 1.11, "r²SCAN+rVV10": 1.08, "rev-vdW-DF2": 1.08}, {"member": "H_ad in antimonene", "HSE06": 1.13, "r²SCAN+rVV10": 1.08, "rev-vdW-DF2": 1.07}, {"member": "H_ad in ZrNCl", "note": "The defect overlaps its images, so this value depends on the cell's size. In r²SCAN+rVV10 it moves by +0.25 eV from Γ to the zone's boundary. In r²SCAN+rVV10 and rev-vdW-DF2 a carrier spreads over the cell, unlike in HSE06. At the charge 0, r²SCAN+rVV10 has another shape or spin than HSE06, and rev-vdW-DF2 starts from that. At the charge 0 the same atoms were 0.9 eV lower as another defect, in HSE06, which isn't counted.", "HSE06": 2.26, "r²SCAN+rVV10": 2.24, "rev-vdW-DF2": 2.06}, {"member": "H_ad in TiS₃", "note": "The defect overlaps its images, so this value depends on the cell's size. In r²SCAN+rVV10 it moves by +0.20 eV from Γ to the zone's boundary. In r²SCAN+rVV10, rev-vdW-DF2 and r²SCAN+rVV10 in the large cell a carrier spreads over the cell, unlike in HSE06. At the charge 0 the same atoms were 0.3 eV lower as another defect, in HSE06, which isn't counted.", "HSE06": 0.9, "r²SCAN+rVV10": 0.78, "rev-vdW-DF2": 0.7}, {"member": "H_ad in BiOCl", "note": "At the charge 0, r²SCAN+rVV10 has another shape or spin than HSE06, and rev-vdW-DF2 starts from that. At the charge 0 the same atoms were 1.0 eV lower as another defect, in HSE06, which isn't counted.", "HSE06": 2.26, "r²SCAN+rVV10": 2.2, "rev-vdW-DF2": 2.31}], "agreement": {"margin": 0.1, "all methods": {"on_each_member's_sign": {"agree": 37, "disagree": 0}, "on_each_pair's_order": {"agree": 529, "disagree": 5, "too_close_to_tell": 132}}, "r²SCAN+rVV10 against HSE06": {"on_each_member's_sign": {"agree": 37, "disagree": 0}, "on_each_pair's_order": {"agree": 553, "disagree": 1, "too_close_to_tell": 112}, "mean_difference": -0.0638, "mean_absolute_difference_as_percent_of_the_mean_size": 4.5, "mean_absolute_difference_in_changes_between_members_as_percent_of_their_mean_size": 11.7}, "rev-vdW-DF2 against HSE06": {"on_each_member's_sign": {"agree": 37, "disagree": 0}, "on_each_pair's_order": {"agree": 538, "disagree": 4, "too_close_to_tell": 124}, "mean_difference": -0.108, "mean_absolute_difference_as_percent_of_the_mean_size": 8.4, "mean_absolute_difference_in_changes_between_members_as_percent_of_their_mean_size": 24.4}}}, {"quantity": "the (+1/0) level, in eV above the middle of each method's own gap"}, {"quantity": "the (0/-1) level, in eV above the middle of each method's own gap"}]}